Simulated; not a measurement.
{"formula": "C12H14Cl2N2O2", "space_group": "C2/c", "property": "relaxed structure and formation energy", "method": {"name": "r²SCAN+rVV10", "program": "dft", "known_error": "On molecular and organic crystals with hydrogen in our tests, none with a Hubbard U, it put 14 formation energies 0.1 eV per atom below their measured enthalpies, and made volumes 5% too small, on average. Its competing phases and elements may have used any of our builds. Put on one zero, their energies agreed within 0.13 meV per atom in nine of ten, but about one magnetic run in fifty ended in another state."}, "notes": ["The hull is built from a list of measured and predicted phases of these elements, in the same method. Most of those were relaxed by a learned potential and then loosely by DFT, which in a few left the potential's cell as it was.", "The formation energy leaves out zero-point energy, which matters with so much hydrogen, and in our tests those of compounds rich in N–H bonds lay 0.06 to 0.19 eV per atom below their measured enthalpies.", "The cohesive energy is relative to free atoms, and not to free molecules.", "An organic compound can lie far above the hull and still keep, since its bonds change only over high barriers.", "The groups are judged by their atoms' distances, and leave out bonds to metals.", "A label such as C1 counts that element's sites, in the structure's order.", "The formation energy is relative to graphite, H₂ molecules, O₂ molecules, N₂ molecules and Cl₂ molecules.", "Our list of phases has no other structure of this formula, so none was compared.", "In a crystal of molecules, the gap in r²SCAN+rVV10 was typically 35 to 45% narrower than by G₀W₀ in our tests."], "structure": {"cell": {"a": 20.245, "b": 7.052, "c": 9.313, "beta": 108.7}, "sites": [["C", "4e", 0, 0.11, 0.25], ["C", "4e", 0, 0.7179, 0.25], ["C", "8f", 0.0484, 0.1844, 0.8662], ["C", "8f", 0.0483, 0.0132, 0.3682], ["C", "8f", 0.0992, 0.1193, 0.4968], ["C", "8f", 0.2103, 0.4765, 0.8774], ["C", "8f", 0.2207, 0.0391, 0.6382], ["H", "4e", 0, 0.2638, 0.25], ["H", "4e", 0, 0.5645, 0.25], ["H", "8f", 0.0866, 0.2614, 0.956], ["H", "8f", 0.0927, 0.0812, 0.6052], ["H", "8f", 0.0904, 0.2721, 0.4817], ["H", "8f", 0.1819, 0.0563, 0.4086], ["H", "8f", 0.2053, 0.3233, 0.8604], ["H", "8f", 0.2048, 0.4849, 0.4861], ["O", "8f", 0.2123, 0.0506, 0.7635], ["N", "8f", 0.1708, 0.0746, 0.5071], ["Cl", "8f", 0.1397, 0.4192, 0.2303]], "relaxed_in": "r²SCAN+rVV10", "before_relaxation": {"source": "a measured one from the Crystallography Open Database", "space_group": "C2/c", "cell": {"a": 20.62, "b": 7.464, "c": 9.485, "beta": 110.36}, "sites": [["C", "4e", 0, 0.096, 0.25], ["C", "4e", 0, 0.729, 0.25], ["C", "8f", 0.0484, 0.1788, 0.8656], ["C", "8f", 0.0487, 0.0058, 0.3676], ["C", "8f", 0.1006, 0.1072, 0.4959], ["C", "8f", 0.2104, 0.4695, 0.8684], ["C", "8f", 0.221, 0.03, 0.6421], ["H", "4e", 0, 0.2206, 0.25], ["H", "4e", 0, 0.6044, 0.25], ["H", "8f", 0.081, 0.2418, 0.9427], ["H", "8f", 0.0931, 0.0795, 0.5889], ["H", "8f", 0.0938, 0.2349, 0.478], ["H", "8f", 0.1819, 0.051, 0.4305], ["H", "8f", 0.2064, 0.3403, 0.8578], ["H", "8f", 0.2087, 0.4989, 0.4662], ["O", "8f", 0.2127, 0.0449, 0.7635], ["N", "8f", 0.1717, 0.0598, 0.5108], ["Cl", "8f", 0.1408, 0.4273, 0.2256]]}}, "values": {"formation_energy_eV_per_atom": -0.249, "energy_above_hull_meV_per_atom": 236, "cohesive_energy_eV_per_atom": 4.72, "band_gap_eV": 4.2, "gap_is_direct": false, "least_direct_gap_eV": 4.32, "density_g_per_cm3": 1.53, "volume_Å3_per_atom": 9.84, "magnetic_order": "none", "covalent_groups_of_non_metals_per_formula_unit": {"C12H14Cl2N2O2": 1}, "dimensions_of_bonding": 0, "is_polar": false, "nearest_neighbours_Å": {"H–N": 1.02, "C–H": 1.08, "C–O": 1.23, "C–C": 1.39, "C–Cl": 1.79}, "neighbours": {"C1, C2 and C3": "1 H at 1.08 Å and 2 C at 1.39 Å (C–C–C 120 to 121°)", "C4": "3 C (2 at 1.39 and 1 at 1.51 Å)", "C5": "2 H at 1.09 Å (107° apart), 1 N at 1.46 Å and 1 C at 1.51 Å (N–C–C 111°)", "C6": "2 H at 1.09 Å (110° apart), 1 C at 1.52 Å and 1 Cl at 1.79 Å (C–C–Cl 110°)", "C7": "1 O at 1.23 Å, 1 N at 1.34 Å (O–C–N 124°) and 1 C at 1.52 Å", "H1, H2, H3, H4, H5, H7 and H8": "1 C at 1.08 to 1.09 Å", "H6": "1 N at 1.02 Å, facing 1 O at 1.82 Å (N–H···O 161°)", "O": "1 C at 1.23 Å", "N": "1 H at 1.02 Å and 2 C at 1.34 and 1.46 Å (C–N–C 123°)", "Cl": "1 C at 1.79 Å"}, "lowest_mixture_of_other_formulas": [{"formula": "NH4Cl", "space_group": "P-43m", "share_of_atoms": 0.375, "formation_energy_eV_per_atom": -0.706, "structure_is_from": "the Materials Project"}, {"formula": "C", "share_of_atoms": 0.359}, {"formula": "H2O", "space_group": "R-3", "share_of_atoms": 0.188, "formation_energy_eV_per_atom": -1.067, "structure_is_from": "the Materials Project"}, {"formula": "CH4", "space_group": "I-43m", "share_of_atoms": 0.078, "formation_energy_eV_per_atom": -0.258, "structure_is_from": "the Materials Project"}], "energy_above_that_mixture_meV_per_atom": 236}, "measured": ["Measured at an unlisted temperature: a = 20.620 Å, b = 7.464 Å, c = 9.485 Å and β = 110.36° (Cai and Wu, Acta Crystallographica E, 2012; COD 2234436). The relaxed volume is 8.0% smaller. In the measured cell, the relaxed fractional coordinates put every atom but H within 0.12 Å of its measured place, and every H within 0.33 Å. A measured place of H is often rough, above all where it was found with X-rays, which hardly see H and put it too near the atom that it is bonded to."], "notes_on_the_results": {"notes": ["DFT reaches this structure both by itself and after a learned potential has taken the relaxation's first steps. No distortion of lower symmetry was looked for, except any that an order of spins or orbitals brings, so the crystal may be unstable against one.", "Its volume ends 8% smaller than in the measured structure from which it began. The calculation leaves out thermal and zero-point expansion.", "The strongest bonds, judged by their lengths, form separate C₁₂H₁₄O₂N₂Cl₂ groups, and the shortest contact between those is H–O at 1.82 Å. Between atoms other than H it is O–N at 2.80 Å.", "No moments survive from a start with parallel spins.", "The band gap is indirect, from Γ to a point near k = (0.64, 0.03, −0.52). The least direct gap lies at a point near k = (0.43, 0.03, −0.33). Here k is in the reciprocal axes of the conventional cell."]}, "run_times": {"relaxation_and_ground_state": ["The learned potential PET-MAD, first guess at the structure, which DFT may not use (64 atoms): 55 s on 4 vCPUs (AMD EPYC).", "r²SCAN+rVV10 single point, 2 runs (64 atoms, spin-polarised): 11 s (16 k-points) and 13 s (15 k-points) on 16 vCPUs (AMD EPYC).", "r²SCAN+rVV10 relaxation, 5 runs (64 atoms): from 10 s (16 k-points, 2 steps) to 29 s (15 k-points, 13 steps) on 16 vCPUs (AMD EPYC), summing to 95 s.", "r²SCAN+rVV10 single point with band energies, 3 runs (64 atoms, 16 k-points): from 14 s (bands at 34 k-points) to 22 s (bands at 58 k-points) on 16 vCPUs, summing to 57 s.", "Together these used 51 vCPU-minutes."]}}